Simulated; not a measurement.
{"formula": "Sr2Pd2Al", "space_group": "Fdd2", "property": "barrier to an atom's migration", "of": {"atom": "Pd", "mechanism": "interstitial", "path": "the easiest"}, "method": {"name": "r²SCAN in a supercell, on paths from nudged elastic bands in the learned potential PET-MAD", "program": "The DFT code, with UPET 0.3.1 and ASE 3.30 for the paths", "known_error": ""}, "notes": ["The barrier is the least energy, above the lowest form of one isolated interstitial, at which the hops that were found join into an endless path. The energy to make the interstitial, its binding to other defects, and zero-point motion are left out.", "The supercell has 50 atoms and repeats every 9.4 Å, with the crystal's lattice held. The interstitial is neutral, since the crystal is a metal.", "The potential's own figures, the hops' lengths and the size corrections come from structures that the learned potential PET-MAD relaxed and DFT didn't. The potential was trained on r²SCAN.", "Each energy has its own size correction, for the strain between the defect and its periodic copies, which the potential finds in a cell of 300 atoms.", "The search follows a limited number of forms and hops, and can miss a lower path.", "Fixed settings of the search for hops, unless a run says otherwise: BFGS relaxes the defect's forms to 0.015 eV/Å or for 150 steps, whichever comes first. Each hop is first relaxed halfway along, in up to 5 of the roomiest ways past the atoms in between. Only hops that may bear on a barrier, and a few more, get a band, by one of those ways. Another way gets one only if its middle lies below that band's top, so a lower way can be missed. A band starts with 5 to 9 images between its ends, and has springs of 1 eV/Å² and the improved tangent. FIRE moves it to 0.3 eV/Å or for 25 steps, and then, with its top image climbing and looser limits for the others, to 0.04 eV/Å or for 80 steps. A band that passes a resting place is split there. A top image that hasn't settled is then moved on its own, by BFGS. A hop is given up if its ends relax to other places, if over 0.12 eV/Å is left on its top image, or if an atom jumps over 2.2 Å between images. In a larger cell BFGS relaxes each form and saddle to 0.01 eV/Å or for 110 steps, with a saddle kept from moving along its unstable mode, or along its band if none is found. It counts as lost there if its fastest atom's distance to one of its 4 nearest neighbours changes by over 0.3 Å. Any band still running 120 minutes into the search is stopped, and so is any relaxation at 180 minutes.", "Fixed settings of the denser bands in PET-MAD: up to 12 hops that still have no saddle, and may decide the easiest path or the barrier that was asked for, get such bands from two starts, and keep the lower. Those have 7 to 35 images between their ends, whatever number the run has set, and springs of 5 eV/Å². FIRE moves them whole for up to 250 steps, and only then do their top images climb, by BFGS. They are given up 220 minutes into the search, and in this potential the search's other two limits on time are 180 minutes longer than usual.", "Fixed settings of DFT's correction of a hop: it takes up to 10 quasi-Newton steps, which start from the potential's force constants and move no atom over 0.2 Å. They end once the next is predicted to change the energy by under 0.02 eV, or 0.06 after the last that is allowed, and that change is added. A saddle whose first forces reach 0.15 eV/Å (rms) is also tested by a step off it, if any step is left."], "structure": {"cell": {"a": 10.397, "b": 15.699, "c": 6.044}, "sites": [["Sr", "16b", 0.082, 0.2008, 0], ["Pd", "16b", 0.0899, 0.1284, 0.4914], ["Al", "8a", 0, 0, 0.2781]], "relaxed_in": "r²SCAN", "starting_structure": "a measured one from the Crystallography Open Database"}, "values": {"barrier_eV": 1.2, "path_crosses_the_crystal": "in the ac plane", "hops_calculated_in_DFT": [{"between": "two like interstitial sites", "atoms_move_by_Å": [3.36, 3.01], "saddle_above_the_lowest_form_eV": 1.2}, {"between": "two like interstitial sites", "atoms_move_by_Å": [3.36, 2.97], "saddle_above_the_lowest_form_eV": 1.21}, {"between": "two like interstitial sites", "atoms_move_by_Å": [3.38, 2.97], "saddle_above_the_lowest_form_eV": 1.21}, {"between": "two like interstitial sites", "atoms_move_by_Å": [3.38, 3.01], "saddle_above_the_lowest_form_eV": 1.22}, {"between": "two like interstitial sites", "atoms_move_by_Å": [3.01, 2.97], "saddle_above_the_lowest_form_eV": 1.25}, {"between": "two like interstitial sites", "length_Å": 3.7, "direction": "along ⟨212⟩", "saddle_above_the_lowest_form_eV": 1.29}], "neighbours_of_the_atom_that_moves_farthest": {"at_the_limiting_saddle": "1 Al at 2.33 Å and 2 Pd at 2.52 to 2.70 Å", "nearest_other_atom_there": "Sr at 2.88 Å", "nearest_Al_there_had_they_not_moved": "1.48 Å", "nearest_Al_when_it_is_on_its_lattice_site": "2 at 2.56 Å"}, "size_correction_in_the_barrier_eV": 0.04, "by_the_learned_potential_alone": {"barrier_eV": 0.96, "energies_along_the_limiting_hop_without_size_correction_eV": [0.0, 0.26, 0.65, 0.81, 0.92, 0.83, 0.65, 0.3, 0.0], "limiting_hop_bows_by_Å": 0.6}}, "ground_state": {"method": "r²SCAN", "program": "dft", "energy_above_hull_meV_per_atom": 0, "magnetic_order": "none"}, "notes_on_the_results": {"notes": ["As the potential relaxes it, without DFT, the interstitial is at (0.15, 0.31, 0.20), with 1 Al at 2.46 Å, 4 Sr at 2.70 to 3.00 Å and 2 Pd at 2.84 to 2.90 Å.", "For the interstitial, DFT's energy is that of a structure which the potential relaxed and DFT didn't, since DFT's forces on it were already small. The path that was followed crosses the crystal along ⟨101⟩. With other hops, which only the potential followed here and puts no higher than the limiting one, a path crosses the crystal in the ac plane.", "On the potential's interstitial and saddle, r²SCAN found forces of 0.05 eV/Å (rms). Relaxing the saddle in r²SCAN moved atoms by up to 0.13 Å. That took 1 step for the saddle.", "Of 14 candidate hops, the potential has a finished band for each. With no correction for the cell's size, it has the limiting hop's top at 0.92 eV. The lowest hops that this calculation left to the potential are one of 2.65 Å in the ab plane, with its top at 0.38 eV; one in which 2 atoms move together, by 4.38 and 3.01 Å, at 1.24 eV; one of 4.76 Å, at 1.25 eV.", "Joining hops into one network in all three directions takes 1.21 eV, by a calculation that rests partly on structures which only the potential relaxed.", "In the supercell the potential has 0.92 eV for the saddle that limits its own easiest path, and on the same structures, with no atom moved, a second potential, PET-OMat, has 1.28 eV."]}, "run_times": {"this_property": ["The learned potential PET-MAD, relaxations and nudged elastic bands for an interstitial's hops, then single points of the smaller cell in PET-OMat (51 atoms, at least 14 paths, minima and saddles relaxed again with 301 atoms): 24 min on 16 vCPUs (AMD EPYC).", "The learned potential PET-MAD, finite-difference Hessian to precondition DFT's steps, 7 runs (51 atoms): 35 to 54 s each on 4 vCPUs (AMD EPYC), summing to 5.1 min.", "r²SCAN single point, 13 runs (51 atoms, 48 k-points): 80 s to 1.7 min each on 16 vCPUs (AMD EPYC), summing to 20 min.", "Together these used 12 vCPU-hours."]}}